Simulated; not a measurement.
{"formula": "LiMoO2(PO4)", "space_group": "P2_1/c", "property": "spin–orbit splittings at the band edges", "method": {"name": "r²SCAN with spin–orbit coupling", "program": "dft", "known_error": "In our tests on 11 semiconductors with no atom heavier than tellurium, r²SCAN's split-off energies were typically 5% under the measured ones (in Carrier and Wei, arXiv:cond-mat/0403409), while its gaps are usually too narrow, and its spin splittings have had only one test against measurement (Sakano et al., arXiv:1205.3005)."}, "notes": ["The bands, and so the gap, were made self-consistent with spin–orbit coupling, with no atom moved.", "The crystal has an inversion, which with time reversal keeps every level twofold, so no band's spins are split.", "Coordinates of k are in the reciprocal axes of the conventional cell.", "The remaining notes are on the crystal's structure and ground state.", "In a wide-gap oxide of Ti, V, Nb, Ta, Mo or W, the gap in r²SCAN is typically 0 to 15% below the measured edge of absorption, by our tests."], "values": {"r²SCAN_gap_without_the_coupling_eV": 3.12, "r²SCAN_gap_with_the_coupling_eV": 3.11, "valence_top_at": "Γ", "conduction_bottom_at": "near k = (0.42, 0, −0.5)", "valence_spin_splitting_meV": 0, "valence_spin_splitting_coefficient_α_eV_Å": 0, "conduction_spin_splitting_meV": 0, "conduction_spin_splitting_coefficient_α_eV_Å": 0}, "structure": {"cell": {"a": 6.343, "b": 7.617, "c": 9.323, "beta": 94.7}, "sites": [["Li", "4e", 0.0489, 0.1747, 0.4591], ["Mo", "4e", 0.2379, 0.0339, 0.8037], ["P", "4e", 0.253, 0.047, 0.1645], ["O", "4e", 0.0717, 0.5882, 0.6569], ["O", "4e", 0.159, 0.0048, 0.6231], ["O", "4e", 0.2256, 0.1801, 0.2837], ["O", "4e", 0.2279, 0.6695, 0.3738], ["O", "4e", 0.2648, 0.1404, 0.0202], ["O", "4e", 0.4602, 0.5595, 0.7007]], "relaxed_in": "r²SCAN", "starting_structure": "a measured one from the Crystallography Open Database"}, "ground_state": {"method": "r²SCAN", "program": "dft", "energy_above_hull_meV_per_atom": 0, "magnetic_order": "none"}, "notes_on_the_results": {"notes": ["Without the coupling, neither edge is a threefold level that lies clear of the other bands, so no split-off energy is given."]}, "run_times": {"this_property": ["r²SCAN+SOC single point with band energies (36 atoms, 24 k-points, with a search for the band edges over many further k-points): 41 s on 16 vCPUs (AMD EPYC)."]}}